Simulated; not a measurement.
{"formula": "La2PdAs2", "space_group": "P6_3/mmc", "property": "band gap", "method": {"name": "HSE06, without phonons or spin–orbit coupling", "program": "dft", "known_error": "In our tests HSE06 closed several narrow gaps, of up to 0.3 eV, and an optical one of 0.75 eV. A zero can also be false where the real crystal has a lower symmetry."}, "values": {"band_gap_eV": 0.0}, "structure": {"cell": {"a": 4.387, "c": 15.065}, "sites": [["La", "4f", "1/3", "2/3", 0.6182], ["Pd", "2b", 0, 0, 0.25], ["As", "2a", 0, 0, 0], ["As", "2c", "1/3", "2/3", 0.25]], "relaxed_in": "r²SCAN+rVV10", "starting_structure": "a calculated one, made by putting other elements into a structure from the Materials Project or the Crystallography Open Database and relaxing it with the learned potential PET-OMat"}, "ground_state": {"method": "r²SCAN+rVV10", "program": "dft", "energy_above_hull_meV_per_atom": 3, "band_gap_eV": 0.0, "magnetic_order": "none"}, "notes_on_the_results": {"notes": ["The valence and conduction bands overlap, by at least 0.20 eV."]}, "run_times": {"this_property": ["HSE06 single point (10 atoms, 72 k-points): 23 s on 16 vCPUs (AMD EPYC)."]}}